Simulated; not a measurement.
{"material": "amorphous Sn₄₀Ga₃₆Zn₂₄ oxide", "family": "amorphous oxide semiconductors", "design": {"base": "Sn", "second": "Ga", "second_percent": 36, "third": "Zn", "third_percent": 24, "fourth": null, "fourth_percent": 0}, "nominal_atomic_percent": {"Ga": 13.95, "O": 61.24, "Sn": 15.5, "Zn": 9.3}, "method": "One cell of this glass, which learned potentials quenched from the melt and DFT then relaxed. One cell's values scatter about the glass's. Springs kept the hot anions from pairing. So fast a quench leaves more disorder than a real glass has, and the composition may really crystallise or unmix. VASP then calculated the cells in r²SCAN+rVV10 at one k-point, without spin. A cell counts as relaxed if no force is over 0.15 eV/Å. A learned potential proposes how the ions follow a strain or a field, and directions in which it slides are pinned. That can leave one cell's modulus a fifth too high. The moduli are Voigt's averages, an upper bound. Neighbours are counted within 1.32 times the cation's usual distance to its three nearest anions, and their means are over the cations. The mean bond length averages each kind of bond's median. The formation energy is from the elements' crystals and molecules, whose runs had their own cutoff and k-meshes, with no correction. The electrons' responses are plain r²SCAN's. ε∞ is from our DFT code, by perturbation theory on a 3×3×3 mesh, with the cells as VASP had relaxed them. The ions' part of κ is VASP's, with Born charges from a finite field at one k-point. The spectrum is VASP's, of independent electrons on a 3×3×3 mesh, with the empty bands raised by HSE06's shift. Tauc's line is fitted where α is 30,000 to 200,000 per cm, and no gap is given where it ends well below the cells' lowest transitions. The index is at 633 nm, from our DFT code's ε∞, with that spectrum's dispersion.", "check_against_measurements": {"summary": "Against measurements on dense films and bulk glasses of oxides and oxynitrides, this method's mean error, and its root-mean-square error in a change, were: density 1% low and 5% (45 cases); Young's modulus 18% low and 21% (29 cases); index 1% high and 3% (34 cases); dielectric constant κ 3% low and 37% (76 cases); Tauc gap 13% low and 23% (31 cases, and 1 with no value). Over amorphous materials of all sorts, they were 1% high and 2% for 50 bond lengths, and 1% high and 13% for 53 coordination numbers. No formation energy or thermal conductivity was compared. Those cases had ε∞ from VASP's finite field at one k-point, so the index and κ with our DFT code's ε∞ haven't been compared with measurements.", "properties": {"density": {"bar": "met", "least_change_taken_as_resolved": "12%"}, "Young's modulus": {"bar": "missed, with an error in a change of 21% (23% among films), against a bar of 11% and 64% for predicting no change", "least_change_taken_as_resolved": "26%"}, "refractive index": {"bar": "missed, with an error in a change of 4.1% among films, against a bar of 3.5% and 19% for predicting no change", "least_change_taken_as_resolved": "7%"}, "dielectric constant κ": {"bar": "missed, with an error in a change of 37% (45% among films), against a bar of 15% and 90% for predicting no change", "least_change_taken_as_resolved": "57%"}, "mean bond length": {"bar": "missed, with an error in a change of 2.7% among films, against a bar of 2% and 22% for predicting no change", "least_change_taken_as_resolved": "4%"}, "mean coordination number": {"bar": "missed, with an error in a change of 13% (15% among films), against a bar of 10% and 69% for predicting no change", "least_change_taken_as_resolved": "17%"}}}, "atoms_in_the_cell": {"Ga": 14, "O": 62, "Sn": 16, "Zn": 9}, "density_g_per_cm3": 5.993, "youngs_modulus_gpa": 117.033, "mean_coordination": 5.179, "mean_bond_length_angstrom": 1.996, "formation_energy_ev_per_atom": -1.802, "static_dielectric_constant": 13.138, "refractive_index": 2.043, "bulk_modulus_gpa": 109.776, "shear_modulus_gpa": 44.253, "electronic_dielectric_constant": 4.003, "hse06_gap_between_levels_at_gamma_ev": 2.533, "failures": [], "structure_from_the_learned_potential": {"cubic_cell_side_angstrom": 10.753, "positions_angstrom": {"Ga": [[5.624, 8.204, 8.346], [9.106, 2.751, 2.259], [2.236, 2.149, 10.024], [9.003, 1.764, 9.477], [4.896, 7.167, 0.373], [8.301, 7.115, 3.743], [9.357, 7.288, 0.948], [6.131, 0.299, 8.55], [1.094, 3.34, 7.79], [2.305, 10.699, 1.707], [6.941, 1.163, 0.88], [6.841, 9.152, 0.579], [3.156, 9.714, 7.243], [0.459, 8.308, 2.953]], "O": [[6.591, 10.709, 10.304], [1.4, 5.53, 10.104], [0.714, 8.085, 4.791], [8.687, 1.722, 0.61], [1.299, 5.223, 4.962], [10.289, 3.312, 3.905], [4.821, 3.92, 3.22], [5.864, 9.134, 4.603], [9.551, 5.764, 4.297], [2.073, 1.423, 8.298], [10.114, 4.089, 1.383], [0.71, 9.806, 2.002], [8.022, 6.358, 1.956], [8.947, 10.663, 5.893], [5.894, 2.636, 0.918], [8.485, 8.126, 5.297], [2.83, 9.379, 9.088], [2.952, 2.777, 5.209], [8.105, 5.102, 6.755], [3.079, 7.193, 0.628], [7.515, 1.584, 8.288], [8.699, 8.958, 0.314], [1.635, 0.611, 0.075], [0.623, 0.251, 4.791], [0.493, 8.433, 9.838], [5.218, 5.424, 0.889], [3.503, 0.46, 6.155], [0.55, 2.931, 9.605], [3.418, 6.716, 3.924], [0.055, 2.665, 6.406], [2.912, 3.82, 7.911], [4.825, 1.694, 8.767], [9.32, 8.436, 2.786], [4.179, 6.928, 8.941], [9.894, 0.221, 9.09], [6.261, 7.883, 10.064], [2.15, 4.526, 2.541], [0.293, 6.742, 1.933], [8.777, 3.571, 9.18], [3.363, 3.195, 0.286], [5.192, 1.289, 3.604], [5.864, 4.41, 8.643], [2.335, 1.691, 2.653], [9.183, 1.11, 3.122], [3.126, 9.971, 3.436], [4.938, 9.825, 7.781], [1.118, 9.778, 7.166], [10.712, 4.896, 7.627], [9.411, 6.336, 10.091], [7.033, 10.495, 2.075], [1.604, 7.001, 7.619], [5.665, 2.86, 6.26], [6.51, 6.291, 4.042], [5.519, 8.409, 1.726], [7.509, 3.488, 2.949], [7.271, 9.5, 7.951], [3.952, 5.585, 5.994], [6.09, 7.208, 6.845], [3.504, 8.33, 6.054], [8.284, 2.779, 5.646], [4.18, 0.294, 1.291], [9.507, 8.103, 7.598]], "Sn": [[3.872, 2.233, 7.085], [7.218, 3.444, 7.53], [2.485, 0.867, 4.499], [0.261, 5.019, 3.023], [3.231, 4.6, 4.29], [10.295, 4.575, 10.141], [5.146, 10.063, 2.934], [5.053, 7.302, 5.094], [4.217, 2.263, 2.017], [10.299, 9.206, 6.041], [9.765, 4.392, 5.827], [1.029, 10.315, 9.168], [2.266, 7.431, 9.544], [6.455, 5.08, 2.37], [9.813, 1.499, 5.007], [2.141, 6.925, 5.726]], "Zn": [[10.57, 6.776, 8.431], [9.317, 10.27, 2.031], [2.699, 5.221, 0.825], [4.324, 5.316, 7.88], [5.154, 3.297, 9.988], [6.446, 2.603, 4.471], [8.012, 7.003, 6.862], [7.235, 9.596, 5.967], [8.828, 9.286, 9.092]]}}, "structure_relaxed_by_dft": {"cubic_cell_side_angstrom": 10.728, "positions_angstrom": {"Ga": [[5.638, 8.197, 8.328], [9.094, 2.739, 2.242], [2.238, 2.155, 9.991], [8.998, 1.771, 9.443], [4.887, 7.135, 0.335], [8.269, 7.093, 3.723], [9.347, 7.279, 0.939], [6.118, 0.312, 8.531], [1.095, 3.319, 7.763], [2.297, 10.671, 1.697], [6.935, 1.162, 0.885], [6.833, 9.124, 0.59], [3.138, 9.691, 7.232], [0.471, 8.28, 2.95]], "O": [[6.583, 10.683, 10.28], [1.402, 5.506, 10.092], [0.716, 8.059, 4.792], [8.69, 1.707, 0.603], [1.276, 5.204, 4.964], [10.28, 3.286, 3.878], [4.81, 3.912, 3.222], [5.841, 9.111, 4.592], [9.519, 5.739, 4.268], [2.076, 1.425, 8.257], [10.093, 4.087, 1.363], [0.701, 9.78, 1.986], [7.992, 6.331, 1.926], [8.915, 10.657, 5.89], [5.889, 2.64, 0.927], [8.472, 8.113, 5.275], [2.821, 9.351, 9.092], [2.916, 2.774, 5.214], [8.09, 5.1, 6.726], [3.065, 7.184, 0.659], [7.508, 1.583, 8.249], [8.701, 8.965, 0.321], [1.616, 0.624, 0.075], [0.614, 0.235, 4.786], [0.477, 8.416, 9.843], [5.191, 5.381, 0.864], [3.511, 0.456, 6.135], [0.53, 2.908, 9.577], [3.397, 6.689, 3.912], [0.041, 2.648, 6.386], [2.911, 3.824, 7.914], [4.82, 1.716, 8.763], [9.304, 8.405, 2.773], [4.177, 6.921, 8.962], [9.875, 0.221, 9.046], [6.295, 7.843, 10.037], [2.147, 4.491, 2.544], [0.31, 6.718, 1.919], [8.734, 3.583, 9.165], [3.357, 3.199, 0.293], [5.162, 1.28, 3.605], [5.876, 4.434, 8.634], [2.323, 1.687, 2.651], [9.16, 1.09, 3.108], [3.109, 9.93, 3.43], [4.916, 9.816, 7.783], [1.116, 9.76, 7.156], [10.69, 4.885, 7.607], [9.383, 6.333, 10.05], [7.008, 10.468, 2.085], [1.611, 6.98, 7.629], [5.641, 2.869, 6.247], [6.476, 6.277, 4.017], [5.495, 8.373, 1.721], [7.499, 3.481, 2.942], [7.253, 9.469, 7.925], [3.933, 5.565, 5.993], [6.065, 7.179, 6.826], [3.491, 8.305, 6.044], [8.254, 2.778, 5.623], [4.169, 0.294, 1.282], [9.495, 8.1, 7.572]], "Sn": [[3.863, 2.232, 7.075], [7.201, 3.449, 7.507], [2.48, 0.856, 4.494], [0.261, 4.999, 3.003], [3.215, 4.581, 4.292], [10.27, 4.571, 10.099], [5.127, 10.031, 2.923], [5.031, 7.283, 5.079], [4.205, 2.263, 2.014], [10.274, 9.201, 6.018], [9.75, 4.386, 5.805], [1.024, 10.286, 9.16], [2.247, 7.409, 9.555], [6.433, 5.056, 2.352], [9.779, 1.496, 4.983], [2.129, 6.896, 5.734]], "Zn": [[10.538, 6.768, 8.407], [9.329, 10.245, 1.989], [2.712, 5.206, 0.838], [4.327, 5.318, 7.879], [5.15, 3.343, 9.988], [6.433, 2.59, 4.46], [7.995, 6.997, 6.852], [7.218, 9.576, 5.939], [8.805, 9.27, 9.074]]}}, "run_times": ["r²SCAN response to a field in our DFT code, 4 runs (98 to 103 atoms): 27 to 35 s each on one H100."]}